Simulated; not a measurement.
{"formula": "Ba2Cu2Cd2S5", "space_group": "C2/m", "property": "surface energy and band edges", "of": {"face": "(0 0 1)", "termination": "half a plane of S, with S at 1.56 Å and Ba at 1.65 Å beneath it as cut"}, "method": {"name": "r²SCAN on a slab, with HSE06 for the band edges that are marked so", "program": "dft", "known_error": "In our tests on ten faces, ionisation energies were on average 0.4 eV off in HSE06 and 0.8 in r²SCAN, and up to 1.1 and 1.7 too low (MgO), and seven faces' affinities 0.3 and 0.4 eV off on average, and up to 0.9 and 1.2; the surface energy is untested."}, "notes": ["The cut leaves half of one plane on each side, and a face that ends in a whole plane can have very different values.", "The cut breaks 13.3 Ba–S (3.18 to 3.47 Å) and 3.3 Cd–S (2.62 Å) bonds per nm², for the two new faces together.", "The slab is bare and stoichiometric. A learned potential (PET-OMat) chose its cut and starting positions, from which r²SCAN relaxed it, with its middle held. A reconstruction may have been missed.", "The remaining notes are on the crystal's structure and ground state.", "r²SCAN puts Cu's and Ag's filled d levels too high, so such a compound's gap is typically 0.6 to 1.1 eV too narrow, and can close."], "structure": {"cell": {"a": 14.717, "b": 4.102, "c": 9.204, "beta": 113.58}, "sites": [["Ba", "4i", 0.3298, 0, 0.8038], ["Cu", "4i", 0.3759, 0, 0.4533], ["Cd", "4i", 0.0503, 0, 0.7572], ["S", "2a", 0, 0, 0], ["S", "4i", 0.1285, 0, 0.4409], ["S", "4i", 0.3369, 0, 0.1852]], "relaxed_in": "r²SCAN", "starting_structure": "a calculated one from the Open Quantum Materials Database", "slab": {"atoms": 66, "thickness_A": 25.3, "surface_cell": {"a": 7.64, "b": 8.2, "gamma": 74.4}}}, "values": {"surface_energy_J_per_m2": 0.57, "ionisation_energy_eV": 5.48, "electron_affinity_eV": 3.99, "ionisation_energy_hse06_eV": 6.06, "electron_affinity_hse06_eV": 3.87, "gap_at_face_eV": 1.49, "tensile_surface_stress_averaged_over_directions_N_per_m": 0.2, "outer_atoms_move_out_from_slab_middle_A": {"S": 0.07}}, "ground_state": {"method": "r²SCAN", "program": "dft", "energy_above_hull_meV_per_atom": 9, "magnetic_order": "none"}, "run_times": {"this_property": ["The learned potential PET-OMat, first guess at the structure, which DFT may not use (11 atoms): 9 s on 4 vCPUs (AMD EPYC).", "The learned potential PET-OMat, screening and relaxations of candidate slabs, 3 runs (at most 128 atoms): from 25 s (1 face) to 6.3 min (15 faces) on 16 vCPUs (AMD EPYC), summing to 7.4 min.", "r²SCAN relaxation in a fixed cell, 6 runs (cell with vacuum): from 26 s (22 atoms, 8 k-points, 4 steps) to 95 s (55 atoms, 8 k-points, 7 steps) on 16 vCPUs (Intel Xeon), summing to 5.6 min.", "r²SCAN single point, 7 runs: from 11 s (22 atoms, 3×3×3 k-mesh) to 1.7 min (66 atoms, 9 k-points, cell with vacuum) on 16 vCPUs (Intel Xeon), summing to 3.7 min.", "r²SCAN single point, 5 runs: from 18 s (11 atoms, 60 k-points) to 32 s (22 atoms, 15 k-points, cell with vacuum) on 4 vCPUs (Intel Xeon), summing to 2.1 min.", "r²SCAN single point with band energies, 3 runs (cell with vacuum): from 27 s (33 atoms, 15 k-points, bands at 21 k-points) to 3.5 min (66 atoms, 9 k-points, bands at 20 k-points) on 16 vCPUs (Intel Xeon), summing to 5.8 min.", "r²SCAN single point with band energies, 2 runs (11 atoms, bands at 1 k-point): 13 s (36 k-points) and 17 s (60 k-points) on 4 vCPUs (Intel Xeon).", "HSE06 single point with band energies (11 atoms, 60 k-points, bands at 5 k-points): 25 s on 16 vCPUs (Intel Xeon).", "HSE06 single point, 3 runs (cell with vacuum): from 44 s (33 atoms, 3 k-points) to 3.2 min (44 atoms, 4 k-points) on 16 vCPUs (Intel Xeon), summing to 4.7 min.", "Together these used 7.5 vCPU-hours.", "These runs were for 3 cuts of its faces together."]}}